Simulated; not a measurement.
{"formula": "KCdAuS2", "space_group": "P2/c", "property": "electric field gradients and quadrupole couplings", "method": {"name": "r²SCAN+rVV10", "program": "dft", "known_error": "These runs use's own PAW data, which differ from the ground state's."}, "notes": ["The gradients are for atoms at rest. Vzz is the tensor's principal value of largest size. A coupling is the size of eQVzz/h, for the isotope's tabulated quadrupole moment Q (Stone, IAEA, INDC(NDS)-0833, 2021).", "Spin–orbit coupling is left out, which can move the gradients at and beside Au. In our tests it moved some heavy elements' by next to nothing, and Bi's in Bi₂Se₃ by over half.", "The remaining notes are on the crystal's structure and ground state.", "The gap in r²SCAN+rVV10 is typically 20 to 30% too narrow, by our tests."], "values": {"sites": {"K": {"Vzz_1e21_V_per_m2": 1.03, "asymmetry": 0.15, "isotope": "39K", "quadrupole_coupling_size_MHz": 1.5, "highest_NQR_line_MHz": 0.755}, "Cd": {"Vzz_1e21_V_per_m2": 9.2, "asymmetry": 0.17}, "Au": {"Vzz_1e21_V_per_m2": -56.1, "asymmetry": 0.18, "Vzz_axis": "towards a neighbouring S", "isotope": "197Au", "quadrupole_coupling_size_MHz": 742, "highest_NQR_line_MHz": 373}, "S": {"Vzz_1e21_V_per_m2": 6.17, "asymmetry": 0.32, "isotope": "33S", "quadrupole_coupling_size_MHz": 10.4, "highest_NQR_line_MHz": 5.26}}}, "structure": {"cell": {"a": 6.942, "b": 5.312, "c": 7.097, "beta": 104.9}, "sites": [["K", "2e", 0, 0.3026, 0.25], ["Cd", "2f", 0.5, 0.9847, 0.25], ["Au", "2b", 0.5, 0.5, 0], ["S", "4g", 0.2563, 0.192, 0.9467]], "relaxed_in": "r²SCAN+rVV10", "starting_structure": "a calculated one from the Alexandria database"}, "ground_state": {"method": "r²SCAN+rVV10", "program": "dft", "energy_above_hull_meV_per_atom": 6, "magnetic_order": "none"}, "notes_on_the_results": {"notes": ["By Löwdin's projections in the DFT code, Au's d orbitals hold 9.69 electrons, and dxy + dx²−y² − (dxz + dyz)/2 − dz² is +0.25, with z along the axis of Vzz. These counts move charge from anions to cations, so they compare only between sites with like neighbours, and to about 0.03 electron. A positive imbalance makes Vzz more positive, but uneven p orbitals, which aren't counted, often outweigh it.", "The gradient at Au is less sure than the known error says. Those of linear gold(I) were 11 to 38% too small, and those of square-planar gold(III) up to 1.9 mm/s off, most of all where the measured one is near zero."]}, "run_times": {"this_property": ["r²SCAN+rVV10 single point with electric field gradients (10 atoms, 168 k-points): 43 s on 4 vCPUs (Intel Xeon).", "r²SCAN+rVV10 single point (10 atoms, 168 k-points): 13 s on 16 vCPUs (Intel Xeon).", "Together these used 6.3 vCPU-minutes."]}}